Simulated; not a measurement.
{"formula": "LiBiCoF6", "space_group": "P-31c", "property": "relaxed structure and formation energy", "method": {"name": "r²SCAN+U (U = 2.3 eV on Co)", "program": "dft", "known_error": "On oxides and halides with a U in our tests, it missed measured formation enthalpies by 0.03 eV per atom and volumes by 1% on average. Its competing phases and elements may have used any of our builds. Put on one zero, their energies agreed within 0.13 meV per atom in nine of ten, but about one magnetic run in fifty ended in another state."}, "notes": ["A learned potential took the relaxation's first steps, and DFT finished it. No distortion of lower symmetry was looked for, except any that an order of spins or orbitals brings, so the crystal may be unstable against one.", "The values with spin–orbit coupling rest on a further run, with no atom moved and the spins started along c. All the others leave it out. In our tests on four compounds of Pb, formation energies lay 0.12 eV per atom below measured enthalpies on average without the coupling, and 0.03 below with it.", "The hull is built from a list of measured and predicted phases of these elements, in the same method. Most of those were relaxed by a learned potential and then loosely by DFT, which in a few left the potential's cell as it was.", "The energies of the metals with a U, and of O₂, F₂ and Cl₂, each have a shift that is fitted to measured formation enthalpies.", "In our tests on fluorides of Cr and Co, the method favoured the metal's higher valence by about 0.2 eV per metal atom, which bears on the energy above the hull.", "The formation energy is relative to bcc Li, rhombohedral Bi, Co's fitted energy and F₂'s fitted energy.", "Our list of phases has no other structure of this formula, so none was compared.", "Its gap is called direct or indirect in the zone of the magnetic cell, which is twice as large as the crystal's primitive cell and folds its bands.", "In our tests on five chlorides and bromides, the gap in r²SCAN with a U was up to 1.5 eV too narrow. We have tested no fluoride, whose gap may be several eV too narrow.", "With spin–orbit coupling a gap in r²SCAN+U is usually too narrow, so it needn't be nearer the real one than the gap without.", "r²SCAN+U can choose the wrong magnetic order, or give one to a crystal that really has none."], "caution": "Some of these results are doubtful; see the notes after them.", "structure": {"cell": {"a": 5.22, "c": 9.877}, "sites": [["Li", "2c", "1/3", "2/3", 0.25], ["Bi", "2b", 0, 0, 0], ["Co", "2d", "2/3", "1/3", 0.25], ["F", "12i", -0.0025, 0.3506, 0.6374]], "relaxed_in": "r²SCAN+U (U = 2.3 eV on Co)", "before_relaxation": {"source": "a calculated one from the Alexandria database", "space_group": "P-31c", "cell": {"a": 5.297, "c": 9.966}, "sites": [["Li", "2c", "1/3", "2/3", 0.25], ["Bi", "2b", 0, 0, 0], ["Co", "2d", "2/3", "1/3", 0.25], ["F", "12i", 0.0011, 0.3507, 0.6367]]}}, "values": {"formation_energy_eV_per_atom": -2.636, "energy_above_hull_meV_per_atom": 28, "band_gap_eV": 3.97, "gap_is_direct": false, "least_direct_gap_eV": 3.99, "density_g_per_cm3": 5.54, "volume_Å3_per_atom": 12.95, "magnetic_order": "antiferromagnetic", "kind_of_order_is_decided_in_this_method": true, "net_moment_μB_per_formula_unit": 0.0, "formation_energy_with_spin_orbit_eV_per_atom": -2.569, "band_gap_with_spin_orbit_eV": 3.49, "dimensions_of_bonding": 3, "is_polar": false, "nearest_neighbours_Å": {"Li–F": 2.02, "Co–F": 2.03, "Bi–F": 2.28}, "neighbours": {"Li": "6 F at 2.02 Å [LiF₆ octahedron, angles 84 to 93°]", "Bi": "6 F at 2.28 Å [BiF₆ octahedron]", "Co": "6 F at 2.03 Å [CoF₆ octahedron, angles 83 to 93°]", "F": "1 Li at 2.02 Å, 1 Co at 2.03 Å and 1 Bi at 2.28 Å"}, "shortest_distances_of_other_pairs_Å": {"Li–Co": 3.01, "Li–Bi": 3.9, "Bi–Co": 3.9}, "lowest_mixture_of_other_formulas": [{"formula": "LiBiF4", "space_group": "I4_1/a", "share_of_atoms": 0.667, "formation_energy_eV_per_atom": -2.814, "structure_is_from": "the Materials Project"}, {"formula": "CoF2", "space_group": "P4_2/mnm", "share_of_atoms": 0.333, "formation_energy_eV_per_atom": -2.363, "structure_is_from": "the Materials Project"}], "energy_above_that_mixture_meV_per_atom": 28}, "notes_on_the_results": {"notes": ["The lowest orders that were compared lie within 1 meV per magnetic atom of each other, so in this method the crystal would order only below about 10 K, if at all, unless other pairs of spins couple more strongly.", "Through its 6 F, Li shares edges with 3 Co, and corners with 6 Bi. Through its 6 F, Bi shares corners with 6 Li and 6 Co. Through its 6 F, Co shares edges with 3 Li, and corners with 6 Bi.", "Occupations of the d shells' natural orbitals, out of 1 for each spin, with U = 2.3 eV on Co: Co, majority 1.00 × 3, 0.99 × 2 and minority 1.00 × 2, 0.09 × 2, 0.03.", "The electrons with a U may settle in several states, and this is the lowest that a search found in this cell.", "Its band edges weren't searched for again with spin–orbit coupling, so its gap with that may be too wide."]}, "run_times": {"relaxation_and_ground_state": ["The learned potential PET-OMat, first guess at the structure, which DFT may not use (18 atoms): 9 s on 4 vCPUs (AMD EPYC).", "r²SCAN+U single point, 10 runs: from 7 s (18 atoms, 48 k-points, light settings) to 33 s (36 atoms, 12 k-points, spin-polarised, light settings) on 4 vCPUs (Intel Xeon), summing to 3.3 min.", "r²SCAN+U single point, 7 runs (spin-polarised): from 10 s (36 atoms, 24 k-points, light settings) to 67 s (36 atoms, 96 k-points) on 16 vCPUs (Intel Xeon), summing to 3.2 min.", "r²SCAN+U search for the lowest filling of the orbitals, 2 runs (spin-polarised, light settings): 28 s (36 atoms, 6 k-points) and 1.9 min (18 atoms, 12 k-points) on 4 vCPUs (Intel Xeon).", "r²SCAN+U relaxation (18 atoms, 48 k-points, spin-polarised, 6 steps): 16 s on 16 vCPUs (Intel Xeon).", "r²SCAN+U single point with band energies, 3 runs (36 atoms, spin-polarised): from 26 s (16 k-points, bands at 14 k-points) to 2.0 min (96 k-points, bands at 75 k-points) on 16 vCPUs (Intel Xeon), summing to 3.9 min.", "r²SCAN+U+SOC single point with band energies (36 atoms, 16 k-points, bands at 14 k-points): 68 s on 16 vCPUs (Intel Xeon).", "Together these used 2.7 vCPU-hours."]}}